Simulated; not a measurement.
{"formula": "Ba2LuIrO6", "space_group": "Fm-3m", "property": "surface energy and work function", "of": {"face": "(1 1 0)", "termination": "2 O, with Ba2LuIrO2 at 1.39 Å beneath it as cut"}, "method": {"name": "r²SCAN on a slab", "program": "dft", "known_error": "In our r²SCAN tests on four faces of Fe and Ni, work functions were 0.25 to 1.0 eV too low, and Fe's mean surface energy matched measurement; other magnets' are untested."}, "notes": ["The slab was started in the crystal's magnetic order, and no other was tried at the face.", "The surface stress is rough: in our test on one face of a metal, it went from 0.8 to 1.9 N/m with the mesh and the thickness.", "The moments are sizes, for each element's outermost atoms, however deep those lie. Each is within a sphere whose radius is about 0.4 of its atom's shortest bond, so a change in that bond at the face changes the value by that alone.", "The cut parts a slightly buckled plane of atoms, and a face that ends in the whole plane can have very different values.", "The cut breaks 24.7 Ba–O (2.93 Å) and 8.2 Lu–O (2.17 Å) bonds per nm², for the two new faces together.", "The slab is bare and stoichiometric. A learned potential (PET-OMat) chose its cut and starting positions, from which r²SCAN relaxed it. A reconstruction may have been missed, and no other thickness was tried.", "The values leave out spin–orbit coupling.", "The remaining notes are on the crystal's structure and ground state.", "Without a U, r²SCAN can turn an insulating oxide or halide with moments into a metal.", "The magnetic orders were compared without spin–orbit coupling, which is strong on Ir, and can change which is lowest.", "r²SCAN can give a metal moments that are too large, or that the real one lacks, and can choose the wrong order."], "caution": "The crystal's structure or ground state is in some doubt; see the notes after the results.", "structure": {"cell": {"a": 8.285}, "sites": [["Ba", "8c", 0.25, 0.25, 0.25], ["Lu", "4a", 0, 0, 0], ["Ir", "4b", 0.5, 0.5, 0.5], ["O", "24e", 0.2623, 0, 0]], "relaxed_in": "r²SCAN", "starting_structure": "a calculated one from the Open Quantum Materials Database", "slab": {"atoms": 40, "thickness_A": 11.7, "surface_cell": {"a": 5.86, "b": 8.28, "gamma": 90.0}}}, "values": {"surface_energy_J_per_m2": 1.47, "work_function_eV": 4.08, "tensile_surface_stress_averaged_over_directions_N_per_m": 0.2, "outer_atoms_move_out_from_slab_middle_A": {"O": -0.15}, "moment_within_spheres_of_topmost_atoms_μB": {"Ir": 0.89}, "their_moment_within_spheres_in_the_crystal_μB": {"Ir": 0.84}}, "ground_state": {"method": "r²SCAN", "program": "dft", "energy_above_hull_meV_per_atom": 0, "magnetic_order": "ferromagnetic"}, "notes_on_the_results": {"notes": ["The remaining notes are on the crystal's structure and ground state.", "The Ir ions lie on a symmetry axis and, by a rough count from the net moment, may have their d level partly filled. Uniform strains that split it led to no clearly lower state, but no run started from a Jahn–Teller distortion that alternates from ion to ion. So r²SCAN could have missed a gap that needs such a distortion, or an order of the orbitals or charges.", "By the formula's charges, its Ir has four 5d electrons, and in an octahedron spin–orbit coupling usually leaves such an ion with no moment (J = 0). So the real crystal may well have no moments on Ir, and no order of them. In our tests K₂OsBr₆ and Ba₂YIrO₆ kept their moments even with the coupling, though both are really non-magnetic (Warzanowski et al., doi:10.1103/PhysRevB.108.125120, 2023; and Hammerath et al., arXiv:1707.06027, 2017)."]}, "run_times": {"this_property": ["The learned potential PET-OMat, first guess at the structure, which DFT may not use (10 atoms): 8 s on 4 vCPUs (AMD EPYC).", "The learned potential PET-OMat, screening and relaxations of candidate slabs, 3 runs (at most 96 atoms): from 67 s (1 face) to 2.9 min (7 faces) on 16 vCPUs (AMD EPYC), summing to 5.5 min.", "r²SCAN relaxation in a fixed cell, 4 runs (spin-polarised, cell with vacuum): from 62 s (30 atoms, 49 k-points, 6 steps) to 4.5 min (60 atoms, 28 k-points, 7 steps) on 16 vCPUs (AMD EPYC), summing to 9.0 min.", "r²SCAN single point, 8 runs (spin-polarised): from 49 s (10 atoms, 1,600 k-points) to 3.8 min (60 atoms, 60 k-points, cell with vacuum) on 16 vCPUs (AMD EPYC), summing to 14 min.", "Together these used 7.6 vCPU-hours.", "These runs were for 4 cuts of its faces together."]}}